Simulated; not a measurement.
{"material": "β-Al₁.₅In₀.₂₅Ga₀.₂₅O₃/β-Al₀.₇₅In₀.₅Ga₀.₇₅O₃ on β-Ga₂O₃(010)", "family": "junctions of β-Ga₂O₃'s alloys", "design": {"substrate": "beta-Ga2O3", "face": "010", "first": "beta-Al1.5In0.25Ga0.25O3", "second": "beta-Al0.75In0.5Ga0.75O3"}, "junction": "β-Al₁.₅In₀.₂₅Ga₀.₂₅O₃/β-Al₀.₇₅In₀.₅Ga₀.₇₅O₃ on β-Ga₂O₃(010)", "structure": "β-gallia", "substrate": "β-Ga₂O₃", "face": "(010)", "method": {"program": "dft", "version": "0.2.0 for most permittivities and relaxations of superlattices", "settings": "PAW at 520 eV. Each layer is relaxed in r²SCAN as a strained bulk crystal. Its band edges are those of a dielectric-dependent hybrid, which is PBE0 with its share of exact exchange set once to the inverse of the layer's electronic permittivity in r²SCAN. r²SCAN adds the shifts from a finer k-mesh and from spin–orbit coupling. The potentials at the atoms of an r²SCAN superlattice line up the two layers, whose middles are held while the interfaces relax, and the barriers are the mean of its two interfaces'."}, "check_against_measurements": {"summary": "The barrier for electrons was compared with 10 measured junctions of β-(Al,Ga)₂O₃ on β-Ga₂O₃ (Bhuiyan et al., 2020, 2021 and 2023; Wakabayashi et al., 2018), each a valence offset from photoemission plus measured gaps, with up to 52% Al, which was rounded to eighths. Its mean error was 0.07 eV in a value and 0.12 eV in a change between two junctions, but nine of the ten come from one laboratory and are uncertain by 0.15 to 0.2 eV, and four are on (100), which isn't offered here since its calculated value depends by up to 0.2 eV on where the alloy's cell is cut. The barrier for holes, on which the type of alignment rests, failed its check, and the face's effect, alloys with In or more Al, other substrates and the gaps are unchecked.", "properties": {"barrier for electrons": {"bar": "met", "least_change_taken_as_resolved": "0.2 eV"}}, "failed": {"barrier for holes": "an error in a change of 0.133 eV, against a bar of 0.06 and 0.125 for predicting no change"}}, "warnings": "An alloy is one small ordered cell, the interfaces are undoped, and the atoms don't vibrate. Whether a layer could be grown, or would relax its strain, separate or take another structure, is untested.", "definitions": "The barrier for electrons is the second layer's conduction edge less the first's, and that for holes is the first's valence edge less the second's. Of the four methods, the last is the result, and the only one that the check against measurements speaks of. The substrate only sets the lattice in the plane. Strain is positive under tension, against a lattice that in an alloy is interpolated linearly between calculated ones.", "barriers_from_the_first_layer_into_the_second_eV": {"r²SCAN": {"electrons": -0.917, "holes": 0.022}, "HSE06": {"electrons": -0.89, "holes": -0.019}, "dielectric-dependent hybrid": {"electrons": -0.999, "holes": -0.217}, "that hybrid with spin–orbit coupling": {"electrons": -1.0, "holes": -0.217}}, "calculated_alignment": "straddling (type I)", "layers": [{"material": "β-Al₁.₅In₀.₂₅Ga₀.₂₅O₃", "is_an_ordered_model_of_an_alloy": true, "strains_along_the_cell_vectors_in_the_plane_percent": [1.57, 1.26], "principal_strains_in_the_plane_percent": [1.03, 1.67], "strain_along_the_growth_percent": -0.57, "mean_bonds_A": {"In–O": 2.14, "Al–O": 1.959, "Al–O in tetrahedra": 1.788, "Ga–O in tetrahedra": 1.832}, "electronic_permittivity_r2scan": 3.22, "share_of_exact_exchange": 0.311, "orbitals_of_the_edges_r2scan": {"valence": {"O 2p": 0.979, "Al 3p": 0.013}, "conduction": {"O 2s": 0.271, "O 2p": 0.119, "In 5s": 0.227, "Al 3s": 0.195, "Al 3p": 0.02, "Ga 4s": 0.154, "Ga 4p": 0.01}}, "gap_eV": {"r²SCAN": 3.729, "HSE06": 4.81, "dielectric-dependent hybrid": 6.175, "that hybrid with spin–orbit coupling": 6.176}, "structure_before_relaxing_A": {"symbols": ["O", "O", "O", "O", "O", "O", "O", "O", "O", "O", "O", "O", "In", "Al", "Al", "Al", "Al", "Al", "Ga", "Al"], "cell": [[5.809, 0.0, 0.0], [-2.925066, 11.899769, 0.0], [0.0, 0.0, 2.964996]], "positions": [[0.156354, 1.963462, 0.0], [2.764431, 2.05866, 0.0], [0.04208, 5.902285, 0.0], [2.841854, 5.997484, 0.0], [0.119503, 9.841109, 0.0], [2.72758, 9.936307, 0.0], [4.304387, 0.047599, 1.482498], [1.582036, 3.891225, 1.482498], [4.190113, 3.986423, 1.482498], [-1.306179, 7.913346, 1.482498], [1.301898, 8.008545, 1.482498], [-1.420453, 11.85217, 1.482498], [2.990452, 4.045922, 0.0], [-0.106518, 7.853848, 0.0], [1.356015, 1.903963, 1.482498], [1.527919, 9.995806, 1.482498], [4.354899, 1.070979, 0.0], [-1.470965, 10.82879, 0.0], [-0.008432, 4.878905, 1.482498], [2.892366, 7.020864, 1.482498]]}, "structure_after_relaxing_A": {"symbols": ["O", "O", "O", "O", "O", "O", "O", "O", "O", "O", "O", "O", "In", "Al", "Al", "Al", "Al", "Al", "Ga", "Al"], "cell": [[5.809, 0.0, 0.0], [-2.925066, 11.899769, 0.0], [0.0, 0.0, 2.971924]], "positions": [[0.13476, 1.704797, -0.0], [2.718305, 1.854453, 0.0], [0.120768, 6.057026, 0.0], [2.886098, 6.268058, 0.0], [0.092887, 9.857814, -0.0], [2.696955, 10.00738, 0.0], [4.272882, 0.004858, 1.485962], [1.425205, 3.748641, 1.485962], [4.359818, 3.965542, 1.485962], [-1.239926, 7.943781, 1.485962], [1.340936, 8.121024, 1.485962], [-1.448639, 11.724674, 1.485962], [2.936573, 4.087418, 0.0], [-0.048732, 7.940685, -0.0], [1.30665, 1.702441, 1.485962], [1.496488, 10.046925, 1.485962], [4.316348, 0.968575, 0.0], [-1.495926, 10.773087, 0.0], [0.032327, 4.988438, 1.485962], [2.935563, 7.232073, 1.485962]]}}, {"material": "β-Al₀.₇₅In₀.₅Ga₀.₇₅O₃", "is_an_ordered_model_of_an_alloy": true, "strains_along_the_cell_vectors_in_the_plane_percent": [-0.58, -1.57], "principal_strains_in_the_plane_percent": [-2.19, -0.32], "strain_along_the_growth_percent": 1.06, "mean_bonds_A": {"In–O": 2.129, "Al–O": 1.969, "Al–O in tetrahedra": 1.795, "Ga–O in tetrahedra": 1.834}, "electronic_permittivity_r2scan": 3.53, "share_of_exact_exchange": 0.284, "orbitals_of_the_edges_r2scan": {"valence": {"O 2p": 0.988, "Ga 3d": 0.006}, "conduction": {"O 2s": 0.274, "O 2p": 0.111, "In 5s": 0.217, "In 5p": 0.017, "Al 3s": 0.091, "Al 3p": 0.006, "Ga 4s": 0.274, "Ga 4p": 0.01}}, "gap_eV": {"r²SCAN": 2.834, "HSE06": 3.902, "dielectric-dependent hybrid": 4.958, "that hybrid with spin–orbit coupling": 4.96}, "structure_before_relaxing_A": {"symbols": ["O", "O", "O", "O", "O", "O", "O", "O", "O", "O", "O", "O", "In", "In", "Al", "Al", "Al", "Ga", "Ga", "Ga"], "cell": [[5.809, 0.0, 0.0], [-2.925066, 11.899769, 0.0], [0.0, 0.0, 3.107559]], "positions": [[0.156354, 1.963462, 0.0], [2.764431, 2.05866, 0.0], [0.04208, 5.902285, 0.0], [2.841854, 5.997484, 0.0], [0.119503, 9.841109, 0.0], [2.72758, 9.936307, 0.0], [4.304387, 0.047599, 1.553779], [1.582036, 3.891225, 1.553779], [4.190113, 3.986423, 1.553779], [-1.306179, 7.913346, 1.553779], [1.301898, 8.008545, 1.553779], [-1.420453, 11.85217, 1.553779], [2.990452, 4.045922, 0.0], [-0.106518, 7.853848, 0.0], [1.356015, 1.903963, 1.553779], [1.527919, 9.995806, 1.553779], [4.354899, 1.070979, 0.0], [-1.470965, 10.82879, 0.0], [-0.008432, 4.878905, 1.553779], [2.892366, 7.020864, 1.553779]]}, "structure_after_relaxing_A": {"symbols": ["O", "O", "O", "O", "O", "O", "O", "O", "O", "O", "O", "O", "In", "In", "Al", "Al", "Al", "Ga", "Ga", "Ga"], "cell": [[5.809, 0.0, 0.0], [-2.925066, 11.899769, 0.0], [0.0, 0.0, 3.116755]], "positions": [[0.145768, 1.763473, 0.0], [2.730091, 1.828496, 0.0], [0.08086, 5.777494, -0.0], [2.831987, 6.11677, 0.0], [0.20731, 10.056605, -0.0], [2.676841, 10.110533, 0.0], [4.335974, 0.114774, 1.558378], [1.464657, 3.661762, 1.558378], [4.296763, 3.858793, 1.558378], [-1.407776, 8.064167, 1.558378], [1.417323, 8.223108, 1.558378], [-1.449394, 11.843774, 1.558378], [2.943137, 3.968945, 0.0], [-0.047449, 7.909539, -0.0], [1.278497, 1.741991, 1.558378], [1.56791, 10.180794, 1.558378], [4.339036, 0.994394, 0.0], [-1.466101, 10.881719, -0.0], [0.01287, 4.787979, 1.558378], [2.881037, 7.112582, 1.558378]]}}], "superlattice": {"thicknesses_A": {"β-Al₀.₇₅In₀.₅Ga₀.₇₅O₃": 10.9, "β-Al₁.₅In₀.₂₅Ga₀.₂₅O₃": 10.4}, "atoms_held": [2, 5, 9, 12, 16, 19, 22, 25, 29, 32, 36, 39, 44, 47, 50, 53, 58, 61, 64, 67, 71, 74, 78, 81, 85, 88, 93, 96, 100, 103, 107, 110, 113, 116, 121, 124, 127, 130, 135, 138], "structure_before_relaxing_A": {"symbols": ["O", "O", "O", "O", "O", "O", "O", "O", "O", "O", "O", "O", "O", "O", "O", "O", "O", "O", "O", "O", "O", "O", "O", "O", "O", "O", "O", "O", "O", "O", "O", "O", "O", "O", "O", "O", "O", "O", "O", "O", "O", "O", "In", "In", "In", "In", "In", "In", "In", "Al", "Al", "Al", "Al", "Al", "Al", "Al", "Al", "Al", "Al", "Al", "Ga", "Ga", "Ga", "Ga", "Ga", "Ga", "Ga", "Ga", "Ga", "Ga", "O", "O", "O", "O", "O", "O", "O", "O", "O", "O", "O", "O", "O", "O", "O", "O", "O", "O", "O", "O", "O", "O", "O", "O", "O", "O", "O", "O", "O", "O", "O", "O", "O", "O", "O", "O", "O", "O", "O", "O", "O", "O", "In", "In", "In", "Al", "Al", "Al", "Al", "Al", "Al", "Al", "Al", "Al", "Al", "Al", "Al", "Al", "Al", "Al", "Al", "Al", "Al", "Ga", "Ga", "Ga", "Ga", "Al", "Al", "Al"], "cell": [[5.809, 0.0, 0.0], [-2.925066, 11.899769, 0.0], [0.0, 0.0, 21.310376]], "positions": [[0.145768, 1.763473, -0.0], [0.145768, 1.763473, 3.116755], [0.145768, 1.763473, 6.23351], [0.145768, 1.763473, 9.350265], [2.730091, 1.828496, 3.116755], [2.730091, 1.828496, 6.23351], [2.730091, 1.828496, 9.350265], [0.08086, 5.777494, -0.0], [0.08086, 5.777494, 3.116755], [0.08086, 5.777494, 6.23351], [0.08086, 5.777494, 9.350265], [2.831987, 6.11677, 3.116755], [2.831987, 6.11677, 6.23351], [2.831987, 6.11677, 9.350265], [0.20731, 10.056605, -0.0], [0.20731, 10.056605, 3.116755], [0.20731, 10.056605, 6.23351], [0.20731, 10.056605, 9.350265], [2.676841, 10.110533, 3.116755], [2.676841, 10.110533, 6.23351], [2.676841, 10.110533, 9.350265], [4.335974, 0.114774, 1.558378], [4.335974, 0.114774, 4.675133], [4.335974, 0.114774, 7.791888], [1.464657, 3.661762, 1.558378], [1.464657, 3.661762, 4.675133], [1.464657, 3.661762, 7.791888], [1.464657, 3.661762, 10.908643], [4.296763, 3.858793, 1.558378], [4.296763, 3.858793, 4.675133], [4.296763, 3.858793, 7.791888], [-1.407776, 8.064167, 1.558378], [-1.407776, 8.064167, 4.675133], [-1.407776, 8.064167, 7.791888], [-1.407776, 8.064167, 10.908643], [1.417323, 8.223108, 1.558378], [1.417323, 8.223108, 4.675133], [1.417323, 8.223108, 7.791888], [-1.449394, 11.843774, 1.558378], [-1.449394, 11.843774, 4.675133], [-1.449394, 11.843774, 7.791888], [-1.449394, 11.843774, 10.908643], [2.943137, 3.968945, -0.0], [2.943137, 3.968945, 3.116755], [2.943137, 3.968945, 6.23351], [2.943137, 3.968945, 9.350265], [-0.047449, 7.909539, 3.116755], [-0.047449, 7.909539, 6.23351], [-0.047449, 7.909539, 9.350265], [1.278497, 1.741991, 1.558378], [1.278497, 1.741991, 4.675133], [1.278497, 1.741991, 7.791888], [1.56791, 10.180794, 1.558378], [1.56791, 10.180794, 4.675133], [1.56791, 10.180794, 7.791888], [1.56791, 10.180794, 10.908643], [4.339036, 0.994394, -0.0], [4.339036, 0.994394, 3.116755], [4.339036, 0.994394, 6.23351], [4.339036, 0.994394, 9.350265], [-1.466101, 10.881719, 3.116755], [-1.466101, 10.881719, 6.23351], [-1.466101, 10.881719, 9.350265], [0.01287, 4.787979, 1.558378], [0.01287, 4.787979, 4.675133], [0.01287, 4.787979, 7.791888], [2.881037, 7.112582, 1.558378], [2.881037, 7.112582, 4.675133], [2.881037, 7.112582, 7.791888], [2.881037, 7.112582, 10.908643], [0.13476, 1.704797, 12.394604], [0.13476, 1.704797, 15.366529], [0.13476, 1.704797, 18.338452], [2.718305, 1.854453, 12.394604], [2.718305, 1.854453, 15.366529], [2.718305, 1.854453, 18.338452], [2.718305, 1.854453, 0.0], [0.120768, 6.057026, 12.394604], [0.120768, 6.057026, 15.366529], [0.120768, 6.057026, 18.338452], [2.886098, 6.268058, 12.394604], [2.886098, 6.268058, 15.366529], [2.886098, 6.268058, 18.338452], [2.886098, 6.268058, 0.0], [0.092887, 9.857814, 12.394604], [0.092887, 9.857814, 15.366529], [0.092887, 9.857814, 18.338452], [2.696955, 10.00738, 12.394604], [2.696955, 10.00738, 15.366529], [2.696955, 10.00738, 18.338452], [2.696955, 10.00738, 0.0], [4.272882, 0.004858, 10.908642], [4.272882, 0.004858, 13.880566], [4.272882, 0.004858, 16.85249], [4.272882, 0.004858, 19.824414], [1.425205, 3.748641, 13.880566], [1.425205, 3.748641, 16.85249], [1.425205, 3.748641, 19.824414], [4.359818, 3.965542, 10.908642], [4.359818, 3.965542, 13.880566], [4.359818, 3.965542, 16.85249], [4.359818, 3.965542, 19.824414], [-1.239926, 7.943781, 13.880566], [-1.239926, 7.943781, 16.85249], [-1.239926, 7.943781, 19.824414], [1.340936, 8.121024, 10.908642], [1.340936, 8.121024, 13.880566], [1.340936, 8.121024, 16.85249], [1.340936, 8.121024, 19.824414], [-1.448639, 11.724674, 13.880566], [-1.448639, 11.724674, 16.85249], [-1.448639, 11.724674, 19.824414], [2.936573, 4.087418, 12.394604], [2.936573, 4.087418, 15.366529], [2.936573, 4.087418, 18.338452], [-0.048732, 7.940685, 12.394604], [-0.048732, 7.940685, 15.366529], [-0.048732, 7.940685, 18.338452], [-0.048732, 7.940685, 0.0], [1.30665, 1.702441, 10.908642], [1.30665, 1.702441, 13.880566], [1.30665, 1.702441, 16.85249], [1.30665, 1.702441, 19.824414], [1.496488, 10.046925, 13.880566], [1.496488, 10.046925, 16.85249], [1.496488, 10.046925, 19.824414], [4.316348, 0.968575, 12.394604], [4.316348, 0.968575, 15.366529], [4.316348, 0.968575, 18.338452], [-1.495926, 10.773087, 12.394604], [-1.495926, 10.773087, 15.366529], [-1.495926, 10.773087, 18.338452], [-1.495926, 10.773087, 0.0], [0.032327, 4.988438, 10.908642], [0.032327, 4.988438, 13.880566], [0.032327, 4.988438, 16.85249], [0.032327, 4.988438, 19.824414], [2.935563, 7.232073, 13.880566], [2.935563, 7.232073, 16.85249], [2.935563, 7.232073, 19.824414]]}, "structure_after_relaxing_A": {"symbols": ["O", "O", "O", "O", "O", "O", "O", "O", "O", "O", "O", "O", "O", "O", "O", "O", "O", "O", "O", "O", "O", "O", "O", "O", "O", "O", "O", "O", "O", "O", "O", "O", "O", "O", "O", "O", "O", "O", "O", "O", "O", "O", "In", "In", "In", "In", "In", "In", "In", "Al", "Al", "Al", "Al", "Al", "Al", "Al", "Al", "Al", "Al", "Al", "Ga", "Ga", "Ga", "Ga", "Ga", "Ga", "Ga", "Ga", "Ga", "Ga", "O", "O", "O", "O", "O", "O", "O", "O", "O", "O", "O", "O", "O", "O", "O", "O", "O", "O", "O", "O", "O", "O", "O", "O", "O", "O", "O", "O", "O", "O", "O", "O", "O", "O", "O", "O", "O", "O", "O", "O", "O", "O", "In", "In", "In", "Al", "Al", "Al", "Al", "Al", "Al", "Al", "Al", "Al", "Al", "Al", "Al", "Al", "Al", "Al", "Al", "Al", "Al", "Ga", "Ga", "Ga", "Ga", "Al", "Al", "Al"], "cell": [[5.809, 0.0, 0.0], [-2.925066, 11.899769, 0.0], [0.0, 0.0, 21.310376]], "positions": [[0.143772, 1.736851, 0.048742], [0.156264, 1.730873, 3.110971], [0.145768, 1.763473, 6.23351], [0.149042, 1.733379, 9.336009], [2.734619, 1.839503, 3.08602], [2.730091, 1.828496, 6.23351], [2.728456, 1.835808, 9.361943], [0.115177, 6.036458, 0.093944], [0.126059, 5.810431, 3.159206], [0.08086, 5.777494, 6.23351], [0.123588, 5.803298, 9.285561], [2.884191, 6.183682, 3.066309], [2.831987, 6.11677, 6.23351], [2.884024, 6.177273, 9.3821], [0.095398, 9.898588, 0.007467], [0.202982, 10.045978, 3.116281], [0.20731, 10.056605, 6.23351], [0.201994, 10.036161, 9.339599], [2.685017, 10.072539, 3.109211], [2.676841, 10.110533, 6.23351], [2.681705, 10.05197, 9.340982], [4.311356, 0.068679, 1.57862], [4.335974, 0.114774, 4.675133], [4.33276, 0.100357, 7.783244], [1.453485, 3.706216, 1.573275], [1.464657, 3.661762, 4.675133], [1.465709, 3.654772, 7.786014], [1.450154, 3.701873, 10.866686], [4.334672, 3.936419, 1.582568], [4.296763, 3.858793, 4.675133], [4.296309, 3.843025, 7.788445], [-1.289187, 8.016274, 1.359098], [-1.407776, 8.064167, 4.675133], [-1.405181, 8.077801, 7.803671], [-1.301489, 8.026594, 11.082957], [1.353148, 8.196664, 1.433743], [1.417323, 8.223108, 4.675133], [1.4015, 8.217386, 7.801748], [-1.438186, 11.793701, 1.502259], [-1.449394, 11.843774, 4.675133], [-1.446616, 11.839114, 7.795981], [-1.443549, 11.789368, 10.934758], [2.958668, 4.031207, 0.046725], [2.94278, 4.012984, 3.113495], [2.943137, 3.968945, 6.23351], [2.93895, 4.009469, 9.337149], [-0.071799, 7.914639, 3.064614], [-0.047449, 7.909539, 6.23351], [-0.074407, 7.901851, 9.39615], [1.301237, 1.732068, 1.569387], [1.278497, 1.741991, 4.675133], [1.279074, 1.739455, 7.786642], [1.547807, 10.126398, 1.565848], [1.56791, 10.180794, 4.675133], [1.5578, 10.158059, 7.781212], [1.537397, 10.122934, 10.87165], [4.334138, 0.981422, 0.052795], [4.336787, 0.987467, 3.115696], [4.339036, 0.994394, 6.23351], [4.332159, 0.98642, 9.328901], [-1.471433, 10.890194, 3.103439], [-1.466101, 10.881719, 6.23351], [-1.476031, 10.867971, 9.348232], [0.03714, 4.905197, 1.557249], [0.01287, 4.787979, 4.675133], [0.009912, 4.778878, 7.772415], [2.908891, 7.18112, 1.485131], [2.881037, 7.112582, 4.675133], [2.878056, 7.130043, 7.795089], [2.904725, 7.181685, 10.94955], [0.140738, 1.736073, 12.378724], [0.13476, 1.704797, 15.366529], [0.139097, 1.706504, 18.349043], [2.729344, 1.849805, 12.396418], [2.718305, 1.854453, 15.366529], [2.723767, 1.858997, 18.347197], [2.73407, 1.853817, 0.032091], [0.106719, 6.03734, 12.332389], [0.120768, 6.057026, 15.366529], [0.127727, 6.051943, 18.357728], [2.857817, 6.171248, 12.481454], [2.886098, 6.268058, 15.366529], [2.88448, 6.264642, 18.328675], [2.860989, 6.178123, -0.059117], [0.09774, 9.898604, 12.414645], [0.092887, 9.857814, 15.366529], [0.089465, 9.860003, 18.350272], [2.694123, 10.069493, 12.381235], [2.696955, 10.00738, 15.366529], [2.693456, 10.019489, 18.35881], [2.694844, 10.082633, 0.04846], [4.309503, 0.063557, 10.857958], [4.280241, 0.025153, 13.869827], [4.272882, 0.004858, 16.85249], [4.281304, 0.031594, 19.856461], [1.42843, 3.747518, 13.873277], [1.425205, 3.748641, 16.85249], [1.434654, 3.747336, 19.855733], [4.33701, 3.919025, 10.857872], [4.373602, 3.965669, 13.883281], [4.359818, 3.965542, 16.85249], [4.372653, 3.976819, 19.850142], [-1.237989, 7.935457, 13.902839], [-1.239926, 7.943781, 16.85249], [-1.232268, 7.924164, 19.81719], [1.347545, 8.1881, 11.01101], [1.344192, 8.124785, 13.875507], [1.340936, 8.121024, 16.85249], [1.352582, 8.1278, 19.851414], [-1.451492, 11.736532, 13.888732], [-1.448639, 11.724674, 16.85249], [-1.448939, 11.743643, 19.840335], [2.95595, 4.027028, 12.384102], [2.936573, 4.087418, 15.366529], [2.945033, 4.080838, 18.356488], [-0.035258, 7.968335, 12.456714], [-0.048732, 7.940685, 15.366529], [-0.050013, 7.942597, 18.330853], [-0.034553, 7.968708, -0.034166], [1.299373, 1.72658, 10.865546], [1.303975, 1.709271, 13.877978], [1.30665, 1.702441, 16.85249], [1.302658, 1.715514, 19.849661], [1.497721, 10.075914, 13.866204], [1.496488, 10.046925, 16.85249], [1.500232, 10.076407, 19.860875], [4.331777, 0.98406, 12.37311], [4.316348, 0.968575, 15.366529], [4.319912, 0.969975, 18.350554], [-1.488191, 10.800428, 12.393308], [-1.495926, 10.773087, 15.366529], [-1.496714, 10.788445, 18.352521], [-1.485286, 10.810628, 0.033006], [0.033528, 4.893631, 10.880415], [0.042058, 4.996824, 13.860686], [0.032327, 4.988438, 16.85249], [0.047541, 5.001597, 19.868838], [2.937226, 7.224116, 13.897473], [2.935563, 7.232073, 16.85249], [2.940265, 7.21435, 19.816346]]}}, "run_times": ["r²SCAN relaxation of a strained layer in the DFT code, 2 runs (20 atoms): 46 to 49 s each on 16 vCPUs (AMD EPYC, Intel Xeon).", "r²SCAN bands and permittivity of a strained layer in the DFT code, 2 runs (20 atoms): 80 to 107 s each on 16 vCPUs (AMD EPYC).", "r²SCAN, HSE06, dielectric-dependent hybrid and spin–orbit levels of a strained layer in the DFT code, 2 runs (20 atoms): 70 to 96 s each on 16 vCPUs (AMD EPYC, Intel Xeon).", "r²SCAN relaxation of the superlattice (140 atoms): 80 s on 16 vCPUs (AMD EPYC)."]}